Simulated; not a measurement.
{"series": "Ni on C's site in 3C-SiC, at each charge, as a scatterer of heat", "what_changes": "the charge", "about": "These values are gathered from the members' own records, and the series may have further members that aren't given here. A pair of members is compared in the methods that have both. The methods disagree on it if two put it in opposite orders, each by more than any stated margin, and it's otherwise too close to tell if one is within that margin. Signs are counted likewise. A percentage is null where the mean size is within the margin. Agreement between methods doesn't show that they're right.", "quantities": [{"quantity": "the thermal resistivity that 1e20 defects per cm³ add at 300 K, in m K/kW", "methods_and_checks": ["Each value is from VASP's force constants in that method, our T-matrix for one defect, and phono3py's Boltzmann equation, with our own sum over the three lowest branches. HSE06 and PBEsol take part of their force constants from r²SCAN, so the three aren't independent. Scattering by free carriers is left out, and for dopants that give them the measured added resistivity is typically four times r²SCAN's. For other impurities r²SCAN's is typically off by a factor of 1.6, either way. Both missed our pass mark of 1.5. Defects nearly always lower the conductivity, so the tally of signs says little here."], "members": [{"member": "a charge of +2", "note": "In r²SCAN the guest has moved 1.4 Å off the site of the C that it replaces, so it isn't a plain substitution, and is more like an interstitial beside a vacancy.", "r²SCAN": 4.46, "HSE06": 4.43, "PBEsol": 4.98}, {"member": "a charge of 0", "note": "It's rough in PBEsol, for a reason that its own record gives.", "r²SCAN": 6.2, "HSE06": 6.31, "PBEsol": 7.58}], "agreement": {"all methods": {"on_each_member's_sign": {"agree": 2, "disagree": 0}, "on_each_pair's_order": {"agree": 1, "disagree": 0}}, "HSE06 against r²SCAN": {"on_each_member's_sign": {"agree": 2, "disagree": 0}, "on_each_pair's_order": {"agree": 1, "disagree": 0}, "mean_difference": 0.04, "mean_absolute_difference_as_percent_of_the_mean_size": 1.3, "mean_absolute_difference_in_changes_between_members_as_percent_of_their_mean_size": 8.0}, "PBEsol against r²SCAN": {"on_each_member's_sign": {"agree": 2, "disagree": 0}, "on_each_pair's_order": {"agree": 1, "disagree": 0}, "mean_difference": 0.95, "mean_absolute_difference_as_percent_of_the_mean_size": 17.8, "mean_absolute_difference_in_changes_between_members_as_percent_of_their_mean_size": 49.4}}}, {"quantity": "the fall in the conductivity, as a mean over directions, at 300 K with 1e20 defects per cm³, in per cent", "methods_and_checks": ["Each value is from VASP's force constants in that method, our T-matrix for one defect, and phono3py's Boltzmann equation, with our own sum over the three lowest branches. HSE06 and PBEsol take part of their force constants from r²SCAN, so the three aren't independent. Scattering by free carriers is left out, and for dopants that give them the measured added resistivity is typically four times r²SCAN's. For other impurities r²SCAN's is typically off by a factor of 1.6, either way. Both missed our pass mark of 1.5. Defects nearly always lower the conductivity, so the tally of signs says little here."], "members": [{"member": "a charge of +2", "note": "In r²SCAN the guest has moved 1.4 Å off the site of the C that it replaces, so it isn't a plain substitution, and is more like an interstitial beside a vacancy.", "r²SCAN": 68.0, "HSE06": 69.6, "PBEsol": 69.7}, {"member": "a charge of 0", "note": "It's rough in PBEsol, for a reason that its own record gives.", "r²SCAN": 74.7, "HSE06": 76.5, "PBEsol": 77.8}], "agreement": {"margin": 1.0, "all methods": {"on_each_member's_sign": {"agree": 2, "disagree": 0}, "on_each_pair's_order": {"agree": 1, "disagree": 0}}, "HSE06 against r²SCAN": {"on_each_member's_sign": {"agree": 2, "disagree": 0}, "on_each_pair's_order": {"agree": 1, "disagree": 0}, "mean_difference": 1.7, "mean_absolute_difference_as_percent_of_the_mean_size": 2.4, "mean_absolute_difference_in_changes_between_members_as_percent_of_their_mean_size": 3.0}, "PBEsol against r²SCAN": {"on_each_member's_sign": {"agree": 2, "disagree": 0}, "on_each_pair's_order": {"agree": 1, "disagree": 0}, "mean_difference": 2.4, "mean_absolute_difference_as_percent_of_the_mean_size": 3.4, "mean_absolute_difference_in_changes_between_members_as_percent_of_their_mean_size": 20.9}}}, {"quantity": "the guest's mean stiffness against being moved alone, as a change in per cent from that of the atom that it replaces", "methods_and_checks": ["Each value is from VASP's force constants in that method, our T-matrix for one defect, and phono3py's Boltzmann equation, with our own sum over the three lowest branches. HSE06 and PBEsol take part of their force constants from r²SCAN, so the three aren't independent. Scattering by free carriers is left out, and for dopants that give them the measured added resistivity is typically four times r²SCAN's. For other impurities r²SCAN's is typically off by a factor of 1.6, either way. Both missed our pass mark of 1.5."], "members": [{"member": "a charge of +2", "note": "In r²SCAN the guest has moved 1.4 Å off the site of the C that it replaces, so it isn't a plain substitution, and is more like an interstitial beside a vacancy.", "r²SCAN": -38.0, "HSE06": -40.0, "PBEsol": -39.0}, {"member": "a charge of 0", "note": "It's rough in PBEsol, for a reason that its own record gives.", "r²SCAN": -15.0, "HSE06": -21.0, "PBEsol": -21.0}], "agreement": {"margin": 2.0, "all methods": {"on_each_member's_sign": {"agree": 2, "disagree": 0}, "on_each_pair's_order": {"agree": 1, "disagree": 0}}, "HSE06 against r²SCAN": {"on_each_member's_sign": {"agree": 2, "disagree": 0}, "on_each_pair's_order": {"agree": 1, "disagree": 0}, "mean_difference": -4.0, "mean_absolute_difference_as_percent_of_the_mean_size": 15.1, "mean_absolute_difference_in_changes_between_members_as_percent_of_their_mean_size": 17.4}, "PBEsol against r²SCAN": {"on_each_member's_sign": {"agree": 2, "disagree": 0}, "on_each_pair's_order": {"agree": 1, "disagree": 0}, "mean_difference": -3.5, "mean_absolute_difference_as_percent_of_the_mean_size": 13.2, "mean_absolute_difference_in_changes_between_members_as_percent_of_their_mean_size": 21.7}}}]}